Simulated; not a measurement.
{"formula": "CuMnSe4", "space_group": "P2_1/c", "property": "relaxed structure and formation energy", "method": {"name": "r²SCAN", "program": "dft", "known_error": "On magnetic metals in our tests, it missed measured formation enthalpies by 0.08 eV per atom and volumes by 2% on average. Its competing phases and elements may have used any of our builds. Put on one zero, their energies agreed within 0.13 meV per atom in nine of ten, but about one magnetic run in fifty ended in another state."}, "notes": ["The hull is built from a list of measured and predicted phases of these elements, in the same method. Most of those were relaxed by a learned potential and then loosely by DFT, which in a few left the potential's cell as it was.", "In our tests the cohesive energies of 22 transition metals missed by 0.4 eV per atom on average, and a compound carries its elements' errors in proportion.", "The states at the Fermi level are averaged over about 0.1 eV.", "A label such as Se1 counts that element's sites, in the structure's order.", "The formation energy is relative to fcc Cu, antiferromagnetic δ-Mn (lower in r²SCAN than its usual form) and trigonal Se.", "Our list of phases has no other structure of this formula, so none was compared.", "The relaxed crystal is itself among the listed phases, one from the Materials Project.", "Without a U, r²SCAN can turn an insulating sulfide or selenide with moments into a metal, as r²SCAN did GaV₄S₈ in our tests, though most such metals had no gap in HSE06 either.", "r²SCAN can give a metal moments that are too large, or that the real one lacks, and can choose the wrong order."], "values": {"formation_energy_eV_per_atom": -0.376, "energy_above_hull_meV_per_atom": 38, "cohesive_energy_eV_per_atom": 3.25, "band_gap_eV": 0.0, "states_at_fermi_level_per_eV_per_atom": 0.33, "unenhanced_sommerfeld_coefficient_mJ_per_K2_per_mol_of_atoms": 0.78, "density_g_per_cm3": 5.9, "volume_Å3_per_atom": 20.38, "magnetic_order": "ferromagnetic", "kind_of_order_is_decided_in_this_method": true, "net_moment_μB_per_formula_unit": 4.16, "dimensions_of_bonding": 3, "is_polar": false, "nearest_neighbours_Å": {"Se–Se": 2.36, "Cu–Se": 2.58, "Mn–Se": 2.65}, "neighbours": {"Cu": "6 Se (2 at 2.58 and 4 at 2.61 Å) [CuSe₆ octahedron, angles 85 to 95°]", "Mn": "6 Se (2 at 2.65 and 4 at 2.66 Å) [MnSe₆ octahedron, angles 86 to 94°]", "Se1": "1 Se at 2.36 Å, 2 Cu at 2.61 Å and 1 Mn at 2.66 Å", "Se2": "1 Se at 2.37 Å, 1 Cu at 2.58 Å and 2 Mn at 2.65 and 2.66 Å"}, "lowest_mixture_of_other_formulas": [{"formula": "CuMn2Se4", "space_group": "Fd-3m", "share_of_atoms": 0.583, "formation_energy_eV_per_atom": -0.651, "structure_is_by_analogy": true}, {"formula": "Se", "share_of_atoms": 0.25}, {"formula": "CuSe", "space_group": "P-3m1", "share_of_atoms": 0.167, "formation_energy_eV_per_atom": -0.203, "structure_is_from": "our own calculations"}], "energy_above_that_mixture_meV_per_atom": 38}, "structure": {"cell": {"a": 6.244, "b": 6.253, "c": 6.265, "beta": 90.35}, "sites": [["Cu", "2a", 0, 0, 0], ["Mn", "2d", 0.5, 0, 0.5], ["Se", "4e", 0.1034, 0.1119, 0.3891], ["Se", "4e", 0.3838, 0.606, 0.3943]], "relaxed_in": "r²SCAN", "before_relaxation": {"source": "a calculated one from the Materials Project", "space_group": "P2_1/c", "cell": {"a": 6.236, "b": 6.257, "c": 6.249, "beta": 90.4}, "sites": [["Cu", "2a", 0, 0, 0], ["Mn", "2d", 0.5, 0, 0.5], ["Se", "4e", 0.1043, 0.1109, 0.3889], ["Se", "4e", 0.3839, 0.606, 0.3941]]}}, "notes_on_the_results": {"notes": ["DFT reaches this structure both by itself and after a learned potential has taken the relaxation's first steps. No distortion of lower symmetry was looked for, except any that an order of spins or orbitals brings, so the crystal may be unstable against one.", "Through its 6 Se, Cu shares corners with 4 Cu (Cu–Se–Cu 116°) and 8 Mn. Through its 6 Se, Mn shares corners with 8 Cu and 4 Mn (Mn–Se–Mn 113°)."]}, "run_times": {"relaxation_and_ground_state": ["The learned potential PET-OMat, first guess at the structure, which DFT may not use (12 atoms): 7 s on 4 vCPUs (AMD EPYC).", "r²SCAN single point, 2 runs (12 atoms, spin-polarised): 13 s (36 k-points) and 18 s (48 k-points) on 4 vCPUs (AMD EPYC).", "r²SCAN single point, 18 runs (spin-polarised): from 12 s (12 atoms, 210 k-points, light settings) to 66 s (12 atoms, 360 k-points) on 16 vCPUs, summing to 8.8 min.", "r²SCAN relaxation, 3 runs (12 atoms, spin-polarised): from 10 s (54 k-points, 2 steps) to 45 s (200 k-points, 10 steps) on 16 vCPUs (AMD EPYC), summing to 91 s.", "r²SCAN single point with band energies (12 atoms, 360 k-points, bands at 281 k-points, spin-polarised): 52 s on 16 vCPUs (AMD EPYC).", "Together these used 3.0 vCPU-hours."]}}